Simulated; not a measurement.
{"property": "capture of carriers at a defect's level", "host": "4H-SiC", "formula": "SiC", "space_group": "P6_3mc", "defect": "Cl on a site of C next to Mg on a site of Si", "symbol": "Cl_C–Mg_Si", "level": "(+1/0)", "lies_on": "the hexagonal site of C and the quasi-cubic site of Si", "series": ["Capture at the levels of Cl_C–Mg_Si in 4H-SiC", "Capture at the (+1/0) level of Cl_C in 4H-SiC, alone and with a neighbouring defect", "Capture at the (+1/0) level of Mg_Si in 4H-SiC, alone and with a neighbouring defect"], "method": "Every value is calculated by DFT, and not measured, in our plane-wave PAW DFT code. Each is under its method's name: the screened hybrid HSE06; DD-r²SCAN, which is r²SCAN with a share of 1/ε∞ = 0.151 of unscreened exact exchange; the middle-range hybrid HISS; or plain r²SCAN, whose gap is too narrow. The cell has 160 sites, on r²SCAN's lattice, with a shifted 2×2×2 k-mesh and smooth cutoffs centred on 390 eV (HSE06, DD-r²SCAN, HISS and r²SCAN). Each charge's start came from a search of many sites, shapes and spins in r²SCAN and HSE06, on an earlier build. HSE06 relaxed those starts. To find two states that a downhill path joins, one charge's structure is then given the other charge and relaxed. Each method relaxed both states at those spins, and followed each along the line through the minima, with closed shells kept unpolarised. Lower electronic states were searched for at both minima's structures, and not at the other points. The points take a looser SCF tolerance than the default, which moved a test's energy by under 0.2 meV. Where the carrier leaves its orbital on the defect, the difference of the two curves is extended as a straight line. Levels have Kumagai and Oba's correction (Phys. Rev. B 89, 195205), and count from that method's own band edges. The ions beyond the cell are added, as a second vibration that a point charge displaces, to the relaxation energies, Huang–Rhys factors, light, barriers and cross-sections. Cross-sections follow Alkauskas, Yan and Van de Walle (Phys. Rev. B 90, 075202), on each method's anharmonic curves. All take HSE06's electron–phonon coupling with the bands within 26 meV of the edge, uncorrected for the cell's charge, and a point charge's Sommerfeld factor at HSE06's harmonic mean mass. That analysis is by our own code. There is no spin–orbit coupling, dispersion term, vibrational entropy or narrowing of the gap by vibrations.", "lab_check": {"result": "This kind missed most of the marks that were set before it was compared with measurements. Only its levels passed. The figures are HSE06's, mostly for Si, Ge and GaN, and no gate oxide or silicon nitride was checked.", "levels": "Passed in HSE06 and DD-r²SCAN, and missed in the other two. 55 of 57 were found, and missed by 0.13 eV on average (10% of the gap), and by up to 0.67. DD-r²SCAN's missed by 0.13, HISS's by 0.18 and r²SCAN's by 0.28. Differences within a host missed by 0.14 eV, which is 90% of their mean size, though those over 0.2 eV had the right sign in 93% of pairs. The only three in oxides (Ga₂O₃ and ZnO) were all about 0.4 eV too shallow (34 to 71% of their depth). HSE06's gaps of GaN and AlN are 8% too narrow, and the other hybrids' 5 to 16% too wide. Oxides' gaps may be further off.", "relaxation_energies": "Missed. 20 were too large by 0.17 eV on average (53% of the measured mean), as an offset and not a factor, and the other hybrids' were larger still. In GaN about 0.07 eV of that comes from how the measured ones are defined. Changes within a host were good to 28%, and those over 0.1 eV had the right sign in 96% of pairs. Ten phonon energies were 37% too low, largely as they leave out the ions beyond the cell.", "light": "Missed. All 16 energies were too low, by 0.45 eV on average (17%; DD-r²SCAN's missed by 12% and HISS's by 11%) and by up to 1.3 in ZnO, though changes over 0.2 eV within a host all had the right sign. Ten widths in GaN were within 11% on average, but their order was unreliable.", "cross_sections": "Missed badly. 30 of 44 got a value. The 16 that release under three times their relaxation energy were off by a median factor of 10, and by up to 10⁵. The other 14 were off by a median factor of about 6,000, and by up to 10¹⁰ or more, nearly all too low, as were all 7 at attractive centres.", "barriers": "Missed. The cross-sections' own had a value for only 11, which missed by 0.02 eV on average, or as much as their size. Of the 16 classical barriers on the curves, 8 were under 0.1 eV, and the rest were 0.12 to 2.3 eV. So a high barrier or a small cross-section here doesn't show that the real capture is slow."}, "known_error": "A random sample, of 69 levels of 25 defects, was repeated in HSE06 in a cell about twice as large, at one k-point. In gaps over 2 eV the levels moved by 0.3% of the gap on average, the relaxation energies by 1.5% of their mean and the barriers by 5% of theirs. In narrower gaps those were 1.3%, 7% and 27%, the last mostly in a few cases. Cross-sections typically moved under twofold, but at worst by over 10⁵ (in Ge). By the later, fuller set of those repeats, about one in nine distances between the minima, and one in seven Huang–Rhys factors, moved by 10% or more. Searching 26 crossings in all coordinates changed their barriers by about 20% of their mean, and lowered 5 by over 0.1 eV. In a small cell, VASP's HSE06 repeated 172 sums of the two relaxation energies to 0.3% of their mean in the wider gaps, and to 0.5% in the narrower. In one more it ended in another electronic state, and was 55% higher. A barrier that rests on an extended curve is rough. Searching 61 defects again, with three times the random moves, found a lower state at 7 of their 183 stable charges (4%).", "definitions": "Q is the mass-weighted distance along the straight line from the higher charge's minimum (x = 0) to the lower's (x = 1). A charge's relaxation energy is its energy at the other's structure above its own minimum. Its phonon energy is from the cell's curvature along Q about that minimum, and its Huang–Rhys factor counts the phonons in its relaxation. A barrier on the curves is the least classical energy at which the two states meet, with the carrier at its band's edge. Tunnelling or a crossing off the line can make a real activation energy far lower, and a repulsive centre's field adds to it. Marcus's is (released − λ)²/4λ, for the mean relaxation energy λ, where the two are within twofold. A capture is inverted if it releases more than the final charge's relaxation energy. Light's energies are vertical ones, between the level and that band's edge. They're given where they lie in the gap and both charges keep the carrier on the defect, and don't show that it glows. A width is at half height, for a Gaussian. It takes one vibration along the line for all those in the cell, and so is narrower than they would give wherever soft and stiff ones both take part. A cross-section is for direct capture by many phonons alone, into one final structure, and is the coefficient over √(3kT/m), with the density-of-states mass. It leaves out capture through excited or hydrogen-like states, other vibrations, Auger capture and light, so a real one can be far larger. The carrier is taken to be in its band, though many oxides trap holes by themselves. A host's atom between the sites, with an empty site beside it, has sometimes just swung aside by about 1 Å, with its bonds whole. A small v is a vacancy.", "notes_with_values_in_HSE06_unless_they_name_another_method": ["Some of these results are doubtful; see the notes after them."], "band_gap_eV": {"HSE06": 3.14, "DD-r²SCAN": 3.5, "HISS": 3.68, "r²SCAN": 2.61}, "level_above_valence_band_eV": {"HSE06": 2.48, "DD-r²SCAN": 2.55, "HISS": 2.83, "r²SCAN": 1.99}, "distance_between_the_minima_u½Å": {"HSE06": 1.45, "DD-r²SCAN": 1.51, "HISS": 1.51, "r²SCAN": 1.46}, "longest_move_of_an_atom_Å": {"HSE06": 0.25, "DD-r²SCAN": 0.26, "HISS": 0.26, "r²SCAN": 0.25}, "part_of_each_relaxation_energy_from_ions_beyond_the_cell_eV": 0.09, "states": [{"charge": 1, "net_spin_μB": 0, "relaxation_energy_eV": {"HSE06": 0.69, "DD-r²SCAN": 0.76, "HISS": 0.79, "r²SCAN": 0.68}, "phonon_energy_meV": {"HSE06": 50, "DD-r²SCAN": 52, "HISS": 53, "r²SCAN": 50}, "Huang_Rhys_factor": {"HSE06": 13.0, "DD-r²SCAN": 14.0, "HISS": 14.0, "r²SCAN": 13.0}}, {"charge": 0, "net_spin_μB": 1, "structure_in_HSE06": "One Cl lies on a 4-fold site of C, with 3 Si at 2.21 to 2.48 Å and 1 Mg at 2.32 Å. One Mg lies 0.35 Å from a 4-fold site of Si, with 3 C at 2.02 to 2.03 Å and 1 Cl at 2.32 Å. Those two atoms are 2.32 Å apart.", "relaxation_energy_eV": {"HSE06": 0.45, "DD-r²SCAN": 0.57, "HISS": 0.58, "r²SCAN": 0.46}, "phonon_energy_meV": {"HSE06": 47, "DD-r²SCAN": 50, "HISS": 51, "r²SCAN": 47}, "Huang_Rhys_factor": {"HSE06": 8.4, "DD-r²SCAN": 11.0, "HISS": 10.0, "r²SCAN": 8.7}}], "electron_capture": {"reaction": "Cl_C–Mg_Si(+1) + e⁻ → Cl_C–Mg_Si(0)", "centre": "attractive", "energy_released_eV": {"HSE06": 0.66, "DD-r²SCAN": 0.95, "HISS": 0.85, "r²SCAN": 0.62}, "barrier_rests_on_an_extended_curve_in": "DD-r²SCAN, HISS and r²SCAN", "barrier_on_the_curves_eV": {"HSE06": 0.09, "DD-r²SCAN": "0.0 to 0.2, by where the extension begins", "HISS": 0.02, "r²SCAN": 0.01}, "Marcus's_barrier_eV": {"HSE06": 0.0, "DD-r²SCAN": 0.03, "HISS": 0.01, "r²SCAN": 0.0}, "emitted_light_eV": {"HSE06": 0.21, "DD-r²SCAN": 0.38, "HISS": 0.27, "r²SCAN": 0.15}, "absorbed_light_that_frees_the_carrier_eV": {"HSE06": 1.35, "DD-r²SCAN": 1.71, "HISS": 1.64, "r²SCAN": 1.3}, "doubts_on_the_cross_section": "A value over 1.2e-13 cm² passes what s-wave scattering allows at 300 K, so it only shows that the capture is very fast.", "direct_multiphonon_cross_section_at_300_K_cm²": {"HSE06": 7.6e-14, "HISS": 1.4e-13, "r²SCAN": 1.9e-13}, "its_range_among_the_hybrids_in_decades": 0.3, "in_HSE06": {"coupling_eV_per_u½Å": 0.077, "coupling_taken_at": "Cl_C–Mg_Si(0)", "Sommerfeld_factor_at_300_K": 9.5, "coefficient_at_300_K_cm³_per_s": 1.5e-06, "cross_section_cm²": {"150 K": 1.5e-13, "450 K": 5.5e-14}, "its_activation_energy_near_300_K_eV": -0.02}}, "hole_capture": {"reaction": "Cl_C–Mg_Si(0) + h⁺ → Cl_C–Mg_Si(+1)", "centre": "neutral", "energy_released_eV": {"HSE06": 2.48, "DD-r²SCAN": 2.55, "HISS": 2.83, "r²SCAN": 1.99}, "barrier_rests_on_an_extended_curve_in": "DD-r²SCAN and HISS", "Marcus's_barrier_eV": {"HSE06": 1.61, "DD-r²SCAN": 1.33, "HISS": 1.67, "r²SCAN": 0.88}, "emitted_light_eV": {"HSE06": 1.79, "DD-r²SCAN": 1.79, "HISS": 2.04, "r²SCAN": 1.31}, "its_width_at_0_K_eV": {"HSE06": 0.47, "DD-r²SCAN": 0.48, "HISS": 0.5, "r²SCAN": 0.46}, "absorbed_light_that_frees_the_carrier_eV": {"HSE06": 2.93, "DD-r²SCAN": 3.12, "HISS": 3.41, "r²SCAN": 2.45}, "doubts_on_the_cross_section": "In HSE06 the capture releases over three times its relaxation energy, where one vibration gives far too little, and other routes usually take over.", "direct_multiphonon_cross_section_at_300_K_cm²": {"HSE06": "under 1e-24", "DD-r²SCAN": "under 1e-24", "HISS": "under 1e-24", "r²SCAN": 1.7e-21}, "in_HSE06": {"coupling_eV_per_u½Å": 0.0083, "coupling_taken_at": "Cl_C–Mg_Si(+1)", "Sommerfeld_factor_at_300_K": 1.0}}, "agreement_between_methods": {"the_level_lies": {"in the gap's upper half": "HSE06, DD-r²SCAN, HISS and r²SCAN"}, "the_lower_barrier_on_the_curves_is": {"the electron's": "HSE06, HISS and r²SCAN"}, "the_electron's_capture_is": {"inverted": "HSE06, DD-r²SCAN, HISS and r²SCAN"}, "the_hole's_capture_is": {"inverted": "HSE06, DD-r²SCAN, HISS and r²SCAN"}, "range_of_λ_among_the_hybrids_as_percent_of_its_mean": 19}, "atoms_in_HSE06": {"orbital_that_takes_the_carrier": "By Löwdin's projections at x = 0.5 and one k-point, which can make like atoms differ, it has 32% on Si2 (mostly p), and 23% on the half of the atoms that is furthest from the defect.", "bonds_and_near_distances_that_change_most_Å_from_+1_to_0": ["Si2–Cl1 2.245 → 2.478", "Si2–Si6 2.834 → 2.615", "Si5–Si2 2.816 → 2.603", "Si2–Si4 2.840 → 2.627", "Si3–Cl1 2.268 → 2.217", "Si1–Cl1 2.244 → 2.205"], "columns": "atom | place at x = 0, in Å from the defect's middle | move to x = 1, in Å | moments at x = 0 and 1, in μB | Bader charges likewise", "nearest_atoms": ["Cl1 | 0.96 0.55 -0.38 | 0.03 0.01 -0.01 | 0.00 0.02 | -0.95 -0.93", "Mg1 | -0.96 -0.55 0.38 | 0.04 0.02 -0.02 | 0.00 0.00 | 1.63 1.63", "C1 | -0.62 -2.35 -0.45 | -0.01 0.00 0.00 | 0.00 0.00 | -2.89 -2.89", "C2 | -2.35 0.64 -0.45 | 0.00 0.00 0.00 | 0.00 0.00 | -2.89 -2.90", "C3 | -0.61 -0.35 2.37 | -0.01 0.00 -0.01 | 0.00 0.00 | -2.88 -2.89", "Si1 | 0.91 2.65 0.40 | 0.00 -0.03 -0.02 | 0.00 0.01 | 2.84 2.85", "Si2 | 2.76 -0.54 0.40 | 0.20 -0.12 0.09 | 0.00 0.26 | 2.84 2.42", "Si3 | 0.90 0.52 -2.65 | 0.00 0.01 0.04 | 0.00 0.00 | 2.83 2.84", "Si4 | 5.59 -0.37 0.27 | -0.03 -0.01 0.01 | 0.00 0.07 | 2.86 2.84", "Si5 | 4.02 -3.05 0.27 | -0.01 0.03 0.01 | 0.00 0.07 | 2.86 2.84", "Si6 | 4.03 -1.26 2.83 | -0.01 0.00 -0.03 | 0.00 0.07 | 2.85 2.83"]}, "curves_in_HSE06": {"columns": "x | Q in u½Å | the cell's energy in eV above its own minimum, of Cl_C–Mg_Si(+1) | of Cl_C–Mg_Si(0). Brackets mark a point that the curve leaves out, as one charge's electrons are changing their state there or before it, and a dash one that wasn't obtained.", "points": ["-1.77 | -2.57 | 2.645 | –", "-1.36 | -1.97 | 1.435 | –", "-0.93 | -1.35 | 0.627 | (0.984)", "-0.48 | -0.69 | 0.153 | 0.600", "0.00 | 0.00 | 0.000 | 0.362", "0.25 | 0.36 | 0.039 | 0.241", "0.50 | 0.73 | 0.153 | 0.120", "0.75 | 1.09 | 0.340 | 0.033", "1.00 | 1.45 | 0.597 | 0.000", "1.53 | 2.22 | 1.371 | 0.175", "1.96 | 2.85 | 2.256 | 0.624", "2.40 | 3.49 | 3.411 | 1.417", "2.85 | 4.15 | (4.886) | 2.613"]}, "host_crystal": {"primitive_cell_Å": ["3.0779 0.0000 0.0000", "-1.5390 2.6655 0.0000", "0.0000 0.0000 10.0772"], "supercell_matrix": [[0, 4, 0], [2, -1, -1], [-5, -2, 0]], "nearest_image_Å": 12.3, "means_over_directions_in_r²SCAN": {"optical_permittivity": 6.64, "static_permittivity": 10.0, "mean_longitudinal_optical_phonon_meV": 121}, "masses_of_one_band_and_valley_in_HSE06": {"electron": {"density_of_states": 0.35, "harmonic_mean": 0.34}, "hole": {"density_of_states": 1.6, "harmonic_mean": 0.68}}}, "notes_on_the_results": {"notes_with_values_in_HSE06_unless_they_name_another_method": ["In HSE06 the carrier moves to other atoms on the way to the conduction band, and the curves follow it. Its first orbital might give a lower barrier.", "In HSE06 part of the carrier's orbital lies far from the defect's middle, so its values may depend on the cell's size.", "In DD-r²SCAN the range of the electron's barrier includes an extension from a point at which two orbitals seem to mix, which tends to be too high.", "In DD-r²SCAN and HISS the carrier changes its orbital on the defect between the minima. The curves keep to one orbital, so barriers beyond that change are less sure.", "In r²SCAN the curves leave out one or more points at or between the minima, from where the energy or slope breaks from their trend, so barriers beyond that are less sure."]}, "run_times": ["HSE06 relaxation and search for lower electronic states in our DFT code, 3 runs (160 atoms): 21 to 38 s each on one H100.", "HSE06 in our DFT code: both charges' relaxations, the points of both curves, and the searches for lower electronic states (160 atoms): 156 s on one H100.", "HSE06 relaxation of the perfect supercell, and band edges in the primitive cell, in our DFT code (160 atoms): 12 s on one H200.", "HSE06 electron–phonon couplings with the band edges in our DFT code (160 atoms): 111 s on one H100.", "DD-r²SCAN in our DFT code: both charges' relaxations, the points of both curves, and the searches for lower electronic states (160 atoms): 196 s on one H100.", "DD-r²SCAN relaxation of the perfect supercell, and band edges in the primitive cell, in our DFT code (160 atoms): 15 s on one H100.", "HISS in our DFT code: both charges' relaxations, the points of both curves, and the searches for lower electronic states (160 atoms): 197 s on one H100.", "HISS relaxation of the perfect supercell, and band edges in the primitive cell, in our DFT code (160 atoms): 33 s on one H200.", "r²SCAN in our DFT code: both charges' relaxations, the points of both curves, and the searches for lower electronic states (160 atoms): 806 s on 32 vCPUs (AMD EPYC 9755).", "r²SCAN relaxation of the perfect supercell, and band edges in the primitive cell, in our DFT code (160 atoms): 17 s on 32 vCPUs (AMD EPYC)."]}